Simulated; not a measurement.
{"formula": "GaN0.978Sb0.022", "space_group": "F-43m", "property": "random alloy", "of": {"alloy": "GaN1-xSbx", "x": 0.022}, "method": {"name": "r²SCAN on a special quasirandom cell of 90 atoms, at 0 K and without the entropy of mixing; the gap is HSE06's without spin–orbit coupling, self-consistent on one k-point, plus what a dense mesh adds in the end members, and with degenerate band edges averaged", "program": "The DFT code, and icet 4.0 for the arrangement", "known_error": "In our tests on 14 alloys of tetrahedral semiconductors, the gap (with spin–orbit coupling, where that was calculated) was on average 0.2 eV narrower than the measured one (mostly at low temperature)."}, "notes": ["Among measured and predicted phases the hull is of GaN (P6_3mc) and GaSb (F-43m), and lies 7 meV per atom below the end members in this structure, from which the mixing energy is taken.", "In our tests two codes' mixing energies differed by up to 1.3 meV per atom, which here would be 0.12 eV in the interaction parameter.", "The cell holds a single Sb atom, so it shows an isolated impurity and no clusters.", "The distances are means over each shared site's 4 nearest atoms."], "caution": "Some of these results are doubtful; see the notes after them.", "structure": {"cell": {"a": 4.533}, "sites": [["Ga", "4a", 0, 0, 0], [{"N": 0.978, "Sb": 0.022}, "4c", 0.25, 0.25, 0.25]], "relaxed_in": "r²SCAN", "starting_structure": "one between the relaxed GaN and GaSb, both begun in the structure of GaN, which is a calculated one from the Open Quantum Materials Database"}, "values": {"band_gap_eV": 2.06, "band_gap_with_spin_orbit_eV": null, "gap_type": null, "bowing_at_this_x_eV": null, "end_members_gaps_in_this_structure_eV": {"GaN": 3.0, "GaSb": 0.77}, "mixing_energy_meV_per_atom": 58.4, "interaction_parameter_eV_per_shared_site": 5.38, "formation_energy_eV_per_atom": -0.579, "density_g_per_cm3": 6.14, "volume_Å3_per_atom": 11.64, "volume_above_vegards_law_percent": -0.1, "mean_nearest_neighbour_distances_Å": {"Ga–N": 1.96, "Ga–Sb": 2.38}}, "ground_state": {"method": "r²SCAN", "program": "dft", "energy_above_hull_meV_per_atom": 65}, "notes_on_the_results": {"notes": ["The valence top has only 19% of its weight at Γ. So the gap is neither direct nor indirect, and may be that of an impurity level within GaN's gap.", "The gap with spin–orbit coupling has no value, since the valence top's levels lie 0.10 eV apart in this cell, and the coupling moves them differently. Taken as it stands, the coupling's change of −0.09 eV would give 1.97 eV.", "The bowing has no value, since a band edge is unlike the end members'. Taken as they stand, the gaps would give 41.15 eV.", "The structure is the supercell's average, in GaN's symmetry, and the atoms lie up to 0.42 Å from its sites. A learned potential took the relaxation's first steps, and DFT finished it.", "The formation energy is relative to α-Ga, N₂ molecules and rhombohedral Sb."]}, "run_times": {"this_property": ["r²SCAN single point, 6 runs (2 atoms): from 3 s (7×7×7 k-mesh, spin-polarised) to 9 s (360 k-points) on 4 vCPUs, summing to 35 s.", "r²SCAN relaxation, 2 runs (2 atoms, 7×7×7 k-mesh): 4 s (2 steps) and 7 s (4 steps) on 4 vCPUs.", "r²SCAN relaxation (90 atoms, 2×2×2 k-mesh, 4 steps): 53 s on 16 vCPUs (AMD EPYC).", "r²SCAN single point with band energies, 7 runs: from 3 s (2 atoms, 7×7×7 k-mesh, bands at 96 k-points) to 40 s (90 atoms, 1 k-point, bands at 1 k-point) on 4 vCPUs (AMD EPYC), summing to 68 s.", "The learned potential PET-MAD, first guess at the structure, which DFT may not use (2 atoms): 14 s on 4 vCPUs (AMD EPYC).", "The learned potential PET-MAD, relaxations of the shaken end members, with the choice of their supercell (90 atoms): 53 s on 4 vCPUs (AMD EPYC).", "HSE06 single point with band energies, 4 runs (2 atoms, bands at 2 k-points): from 5 s (6×6×6 k-mesh) to 10 s (45 k-points) on 16 vCPUs (AMD EPYC), summing to 29 s.", "icet and the learned potential PET-MAD, search for a special quasirandom structure, and its relaxation to start DFT from (90 atoms): 31 s on 4 vCPUs (AMD EPYC).", "r²SCAN+SOC single point with band energies, 2 runs (2 atoms, 45 k-points, bands at 2 k-points): 8 s each on 4 vCPUs (AMD EPYC).", "r²SCAN+SOC single point with band energies (90 atoms, 1 k-point, bands at 1 k-point): 47 s on 16 vCPUs (AMD EPYC).", "HSE06 single point with unfolded bands (90 atoms, 1 k-point, bands at 1 k-point): 7.4 min on 16 vCPUs (AMD EPYC).", "Together these used 2.8 vCPU-hours.", "Its runs, timed or not, include those on its pure end members."]}}